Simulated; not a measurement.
{"material": "amorphous SiO₂/largely crystalline HfO₂ with an oxide layer of 75% Al and 25% Ga", "family": "dipole layers between amorphous silica and largely crystalline hafnia", "design": {"dopant": "Ga", "codopant": "Al", "share": 75}, "added_cations_1e14_per_cm2": {"Al": 5.44, "Ga": 1.81}, "method": "Learned potentials made this structure. NEP89 quenched the two films, and PET-MAD relaxed them, and then, with every mass set to 25 u, melted the middle of the stack at 5000 K, held it at 3200 K for 4.5 ps, cooled it to 1400 K in 9 ps and then to 100 K, and relaxed it. r²SCAN at 500 eV (PAW, Γ point, dipole correction) then relaxed it for up to 12 steps, towards 0.12 eV/Å. Atoms tagged 0 stayed where the potentials put them, and those tagged 2 moved as one body. The undoped stacks' and crystalline oxides' values were calculated beforehand in the DFT code, with the same PAW files. A threshold shift is the vacuum step of a blank, which is the same stack with a layer of HfO₂, less this stack's.", "check_against_measurements": "This method missed its check: for six elements, differences between mean shifts were 0.32 V off, where 0.25 was allowed and predicting no change gives 0.44. That supports a large change's direction, and not its size. The other quantities are unchecked. Measured with Al alone, in other stacks: +40 mV for each 10¹⁴/cm² (Suarez-Segovia et al., IEEE Electron Device Letters), and +0.12 V for 0.56 nm of its oxide (Zheng et al., IEEE Transactions on Electron Devices, 2022). No measured shift was compared for Ga.", "limits": "There is no silicon channel, gate metal or fixed charge, and the layer was put at the interface by hand. The potentials have no explicit long-range electrostatics. PET-MAD's energies favour large dipoles more than r²SCAN's do, so it probably exaggerates differences between layers. The slab's free faces can set its gap. The melt's height is fixed by an assumed volume for each oxide, which the added thickness mostly repeats.", "note": "This is one small glass. Its step scatters from glass to glass by 0.6 to 1.2 V, depending on the layer, so only the mean of many is a prediction. A state's shares are as the DFT code divides it among the atoms, and another division would give other shares.", "zero_of_the_shifts": "The blank only adds HfO₂ to HfO₂, which should shift nothing, yet its vacuum step lies 0.26 ± 0.05 V from that of the stack with no layer, for an unknown cause. So the zero of these shifts is unsure by about that much, and those from the blank were mostly more negative than the measured ones.", "threshold_shift_of_all_cells_V": {"mean": 0.193, "standard_error": 0.076, "cells": 128, "mean_from_the_stack_with_no_layer": 0.458}, "r2SCAN": {"vacuum_step_hafnia_less_silica_eV": -0.816, "slab_gap_eV": 4.381, "highest_filled_state_shares": {"Si": 0.0, "O": 0.93, "Hf": 0.06, "Al": 0.01, "Ga": 0.0}, "lowest_empty_state_shares": {"Si": 0.0, "O": 0.39, "Hf": 0.61, "Al": 0.0, "Ga": 0.01}, "threshold_shift_V": -0.589, "largest_force_left_eV_per_angstrom": 0.189, "dopants": {"Al": {"effective_coordination_number": 3.98, "oxygen_bond_angstrom": 1.775, "share_of_its_oxygens_on_Si": 0.41, "share_of_its_oxygens_on_Hf": 0.68}, "Ga": {"effective_coordination_number": 4.29, "oxygen_bond_angstrom": 1.868, "share_of_its_oxygens_on_Si": 0.12, "share_of_its_oxygens_on_Hf": 0.88}}, "Si_O_Si_bridges": 42, "oxygens_on_one_Si": 11, "O_O_bonds": 0}, "structure_from_the_learned_potentials": {"cell_angstrom": [10.5, 10.5, 28.0], "elements": "Si O Si O O Si Si O Si O O O O Si O Si O O O O Si O Si O O Si Si Si O O O O Si O O Si O O O Si O O O Si O Si O O O O O O O Si Si O O O O O O O Si Si Si O Si O O Si O O O Hf O O O Hf Hf O Hf O O O O O O O O O O Hf O O O Hf O O O Hf O O O O O Hf O O O Hf O Hf O Hf Hf O Hf O O O O O Hf Hf O Hf Hf O O O Hf O Hf Hf O O Hf O O O Hf O Hf Hf O O Al O Ga O O Al O O Al Al Ga Al O Al O O O O", "tags": "00001100011011111111101000011110101011010100110101001100111000000000110012211121221212212221111111212211222122122122121112221111221221122122211111111111111111111111", "positions_angstrom": [[4.75, 7.036, 8.437], [2.42, 5.132, 5.691], [0.911, 1.338, 5.956], [9.968, 1.146, 5.187], [9.739, 10.333, 13.818], [7.105, 5.457, 9.057], [4.015, 5.354, 6.069], [6.361, 6.863, 8.647], [9.177, 10.267, 5.62], [9.9, 7.772, 9.175], [3.26, 10.22, 11.031], [8.077, 5.046, 7.789], [8.235, 0.943, 11.965], [4.562, 0.654, 10.758], [5.969, 4.463, 9.716], [9.068, 7.489, 10.507], [3.182, 4.352, 10.018], [10.166, 7.177, 11.644], [4.549, 0.705, 9.125], [1.805, 8.786, 9.569], [1.811, 4.733, 9.192], [4.184, 5.686, 7.677], [3.01, 8.625, 10.676], [8.884, 2.545, 7.902], [4.571, 6.675, 5.28], [6.017, 2.934, 6.044], [1.333, 4.062, 6.284], [8.254, 0.382, 13.491], [2.652, 7.951, 12.087], [8.357, 6.821, 13.437], [7.259, 7.797, 15.933], [9.097, 10.41, 7.26], [9.486, 4.446, 10.779], [2.568, 8.235, 5.3], [4.625, 2.327, 11.052], [8.727, 3.839, 6.928], [7.865, 8.424, 10.896], [7.04, 1.302, 9.543], [7.56, 3.459, 5.839], [9.79, 6.29, 12.969], [10.188, 4.301, 6.291], [7.143, 9.63, 13.592], [1.618, 2.688, 5.45], [0.97, 7.788, 8.652], [1.649, 6.308, 8.831], [8.319, 1.547, 10.498], [4.386, 8.223, 7.376], [8.557, 3.165, 10.582], [6.209, 0.022, 7.295], [9.6, 0.881, 9.724], [0.701, 8.116, 7.118], [10.209, 9.089, 5.099], [0.393, 4.379, 9.985], [4.649, 3.932, 10.666], [6.171, 10.5, 5.665], [0.667, 1.459, 7.555], [8.411, 5.778, 10.194], [4.885, 4.772, 12.028], [4.11, 7.631, 9.844], [5.818, 1.536, 5.204], [7.659, 10.104, 5.09], [1.819, 3.884, 7.806], [4.148, 8.184, 5.754], [5.887, 1.155, 8.405], [1.2, 8.951, 5.814], [4.926, 4.071, 5.651], [9.696, 1.158, 8.146], [5.078, 9.391, 5.164], [9.666, 4.768, 12.324], [5.149, 6.036, 13.009], [1.77, 10.483, 5.825], [5.759, 2.565, 7.614], [8.644, 6.337, 18.165], [4.276, 2.548, 22.486], [0.276, 9.552, 20.898], [5.109, 0.801, 15.582], [1.393, 4.375, 19.3], [5.267, 9.519, 18.764], [6.942, 7.798, 21.383], [6.108, 5.541, 14.299], [4.278, 6.046, 22.485], [3.133, 0.798, 22.908], [8.667, 5.244, 15.72], [5.575, 7.796, 22.855], [1.131, 7.79, 18.978], [0.278, 6.05, 20.897], [5.526, 9.55, 20.899], [0.434, 3.684, 15.467], [0.323, 4.298, 22.852], [8.052, 2.548, 21.094], [8.054, 6.048, 21.092], [3.301, 0.598, 16.7], [6.476, 7.792, 19.112], [8.854, 9.031, 18.525], [4.352, 0.955, 18.372], [4.965, 6.077, 18.781], [2.032, 2.219, 17.286], [9.922, 10.305, 16.663], [8.382, 4.298, 22.905], [0.046, 5.861, 18.743], [5.523, 2.549, 20.899], [3.134, 7.799, 22.907], [9.62, 1.105, 18.866], [3.619, 6.155, 16.997], [0.273, 2.547, 20.895], [9.527, 2.547, 22.482], [3.131, 4.299, 22.91], [0.815, 6.275, 16.915], [5.573, 4.297, 22.855], [9.53, 9.547, 22.486], [7.462, 2.106, 17.391], [9.527, 6.047, 22.483], [0.326, 0.799, 22.855], [4.581, 4.98, 15.718], [1.691, 4.298, 21.382], [2.804, 9.549, 21.095], [0.619, 10.014, 15.202], [5.526, 6.048, 20.898], [6.17, 5.826, 17.212], [3.864, 7.839, 18.92], [9.672, 3.996, 18.168], [8.384, 0.8, 22.91], [4.278, 9.548, 22.484], [6.941, 0.798, 21.384], [6.671, 0.703, 19.361], [0.217, 9.829, 18.662], [5.876, 9.352, 15.363], [5.733, 7.319, 12.287], [2.801, 2.549, 21.097], [2.805, 6.047, 21.095], [5.564, 2.618, 18.793], [5.574, 0.8, 22.857], [1.69, 0.797, 21.38], [2.447, 7.764, 17.291], [4.339, 4.158, 18.805], [8.053, 9.548, 21.102], [1.692, 7.798, 21.381], [1.536, 0.782, 19.357], [8.384, 7.795, 22.909], [0.325, 7.799, 22.854], [6.94, 4.298, 21.381], [6.896, 4.176, 19.257], [7.81, 4.457, 17.46], [0.609, 2.548, 18.745], [7.733, 1.53, 14.489], [1.941, 1.026, 15.075], [7.59, 6.388, 14.91], [1.799, 9.753, 17.24], [6.543, 1.964, 15.747], [0.348, 6.271, 14.145], [6.718, 9.759, 17.308], [3.043, 7.856, 13.794], [5.907, 3.551, 16.422], [5.732, 10.282, 11.412], [6.551, 8.854, 12.006], [0.015, 5.324, 15.574], [8.102, 0.41, 18.068], [7.734, 7.873, 17.77], [4.486, 8.764, 14.224], [1.849, 2.802, 15.593], [3.803, 6.212, 13.967], [3.375, 3.564, 15.255], [4.238, 9.186, 16.869], [1.916, 8.357, 15.107]]}, "structure_after_r2SCAN": {"cell_angstrom": [10.5, 10.5, 28.0], "elements": "Si O Si O O Si Si O Si O O O O Si O Si O O O O Si O Si O O Si Si Si O O O O Si O O Si O O O Si O O O Si O Si O O O O O O O Si Si O O O O O O O Si Si Si O Si O O Si O O O Hf O O O Hf Hf O Hf O O O O O O O O O O Hf O O O Hf O O O Hf O O O O O Hf O O O Hf O Hf O Hf Hf O Hf O O O O O Hf Hf O Hf Hf O O O Hf O Hf Hf O O Hf O O O Hf O Hf Hf O O Al O Ga O O Al O O Al Al Ga Al O Al O O O O", "tags": "00001100011011111111101000011110101011010100110101001100111000000000110012211121221212212221111111212211222122122122121112221111221221122122211111111111111111111111", "positions_angstrom": [[4.75, 7.036, 8.437], [2.42, 5.132, 5.691], [0.911, 1.338, 5.956], [9.968, 1.146, 5.187], [9.852, 10.162, 13.576], [7.102, 5.455, 9.046], [4.015, 5.354, 6.069], [6.361, 6.863, 8.647], [9.177, 10.267, 5.62], [9.886, 7.742, 9.093], [3.243, 10.227, 11.011], [8.077, 5.046, 7.789], [8.212, 1.03, 12.012], [4.544, 0.649, 10.718], [5.972, 4.445, 9.67], [9.074, 7.496, 10.438], [3.186, 4.361, 10.012], [10.222, 7.204, 11.531], [4.529, 0.701, 9.088], [1.774, 8.816, 9.556], [1.814, 4.739, 9.189], [4.184, 5.686, 7.677], [2.992, 8.636, 10.642], [8.884, 2.545, 7.902], [4.571, 6.675, 5.28], [6.017, 2.934, 6.044], [1.333, 4.062, 6.284], [8.347, 0.212, 13.425], [2.643, 7.948, 12.041], [8.457, 6.949, 13.35], [7.324, 7.846, 15.859], [9.097, 10.41, 7.26], [9.49, 4.466, 10.766], [2.568, 8.235, 5.3], [4.61, 2.311, 11.01], [8.727, 3.839, 6.928], [7.89, 8.461, 10.779], [7.029, 1.321, 9.553], [7.56, 3.459, 5.839], [9.864, 6.364, 12.886], [10.188, 4.301, 6.291], [7.204, 9.509, 13.42], [1.618, 2.688, 5.45], [0.97, 7.788, 8.652], [1.661, 6.315, 8.83], [8.312, 1.566, 10.51], [4.386, 8.223, 7.376], [8.566, 3.184, 10.577], [6.209, 0.022, 7.295], [9.582, 0.886, 9.729], [0.701, 8.116, 7.118], [10.209, 9.089, 5.099], [0.393, 4.386, 9.969], [4.66, 3.911, 10.627], [6.171, 10.5, 5.665], [0.667, 1.459, 7.555], [8.405, 5.788, 10.178], [4.966, 4.702, 11.994], [4.075, 7.641, 9.807], [5.818, 1.536, 5.204], [7.659, 10.104, 5.09], [1.819, 3.884, 7.806], [4.148, 8.184, 5.754], [5.887, 1.155, 8.405], [1.2, 8.951, 5.814], [4.926, 4.071, 5.651], [9.696, 1.158, 8.146], [5.078, 9.391, 5.164], [9.681, 4.825, 12.299], [5.22, 6.052, 12.858], [1.77, 10.483, 5.825], [5.759, 2.565, 7.614], [8.641, 6.378, 18.058], [4.144, 2.527, 22.371], [0.143, 9.53, 20.783], [5.14, 0.818, 15.439], [1.342, 4.361, 19.187], [5.2, 9.45, 18.628], [6.81, 7.777, 21.268], [6.202, 5.743, 14.134], [4.146, 6.026, 22.37], [3.0, 0.778, 22.793], [8.784, 5.336, 15.611], [5.442, 7.775, 22.74], [1.084, 7.769, 18.868], [0.146, 6.029, 20.782], [5.394, 9.529, 20.784], [0.589, 3.741, 15.202], [0.191, 4.277, 22.737], [7.92, 2.527, 20.979], [7.922, 6.027, 20.977], [3.324, 0.584, 16.562], [6.448, 7.76, 18.953], [8.776, 9.145, 18.499], [4.305, 0.915, 18.278], [4.994, 6.005, 18.59], [1.998, 2.204, 17.146], [10.12, 9.593, 16.423], [8.25, 4.277, 22.79], [0.022, 5.863, 18.616], [5.391, 2.528, 20.784], [3.002, 7.778, 22.792], [9.637, 1.127, 18.218], [3.715, 6.193, 16.785], [0.14, 2.526, 20.78], [9.395, 2.526, 22.367], [2.999, 4.278, 22.795], [0.885, 6.237, 16.813], [5.441, 4.276, 22.74], [9.398, 9.526, 22.371], [7.152, 2.19, 17.374], [9.395, 6.026, 22.368], [0.194, 0.778, 22.74], [4.712, 4.966, 15.536], [1.558, 4.277, 21.267], [2.672, 9.528, 20.98], [0.747, 9.838, 14.953], [5.394, 6.026, 20.783], [6.188, 5.794, 17.009], [3.858, 7.779, 18.788], [9.652, 3.999, 17.974], [8.252, 0.779, 22.795], [4.146, 9.527, 22.369], [6.808, 0.777, 21.269], [6.604, 0.666, 19.282], [0.211, 9.759, 18.459], [5.961, 9.38, 15.238], [5.721, 7.28, 11.996], [2.669, 2.528, 20.982], [2.673, 6.026, 20.98], [5.502, 2.554, 18.733], [5.442, 0.779, 22.742], [1.558, 0.776, 21.265], [2.48, 7.721, 17.158], [4.347, 4.077, 18.31], [7.92, 9.528, 20.987], [1.56, 7.777, 21.266], [1.381, 0.768, 19.244], [8.251, 7.774, 22.794], [0.193, 7.778, 22.739], [6.808, 4.277, 21.266], [6.773, 4.255, 19.117], [7.791, 4.465, 17.274], [0.59, 2.549, 18.567], [7.894, 1.077, 14.72], [1.966, 0.984, 14.956], [7.687, 6.47, 14.808], [1.955, 9.743, 17.209], [6.562, 1.981, 15.563], [0.45, 6.353, 14.033], [6.697, 9.79, 17.21], [3.173, 7.806, 13.695], [6.398, 3.758, 15.674], [5.723, 10.269, 11.335], [6.544, 8.823, 11.87], [0.108, 5.352, 15.436], [7.968, 0.43, 18.029], [7.772, 7.931, 17.674], [4.635, 8.699, 14.058], [1.941, 2.788, 15.445], [3.855, 6.147, 13.816], [3.556, 3.438, 15.245], [4.313, 9.164, 16.704], [2.085, 8.295, 15.008]]}, "run_times": ["melt and quench of 2 cells with the learned potential PET-MAD, 64 runs (164 atoms): 2,020 to 6,448 s each on 4 vCPUs (AMD EPYC, Intel Xeon).", "r²SCAN relaxation, 128 runs (164 atoms): 102 to 666 s each on 16 vCPUs (AMD EPYC, Intel Xeon).", "HSE06 single point, 4 runs (164 atoms): 408 to 1,128 s each on 16 vCPUs (AMD EPYC, Intel Xeon)."]}